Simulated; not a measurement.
{"formula": "BiCuO2", "space_group": "P2_1/m", "property": "point defect", "of": {"defect": "Cl on O's site", "site": ["O", "2e", 0.7994, 0.25, 0.9205]}, "method": {"name": "HSE06 supercell at one k-point, with the atoms held where r²SCAN+rVV10 left them after a search in PBEsol, and corrected for its size", "program": "VASP 6.6.1, with our DFT code for the band gap and the permittivities, and pydefect 0.10.1 for the correction"}, "notes": ["Charges from +1 to −1 were calculated, in a supercell of 64 atoms whose images lie 9.7 Å apart. There, at one mean-value k-point, away from Γ, VASP relaxed twelve defect structures with PBEsol, and then, with r²SCAN+rVV10, the best at each charge that the defect held. A relaxation stops, often at its first step in the second functional, once it is predicted to gain under 4 meV more in the first or 8 meV in the second, and that gain is counted. One that runs out of steps may have up to 50 meV left. The size correction (after Kumagai and Oba) uses a static permittivity of 7 to 37 by axis. Of two sites it is on the one that is lowest at a charge of +1, by 0.15 eV in PBEsol. Its other charges were started only there, and on another site its levels may differ.", "The remaining notes are on the crystal's structure and ground state.", "r²SCAN binds monovalent Cu in oxides too weakly against divalent Cu and the metal, by about 0.1 eV for each Cu atom in our test against measurement. So it makes Cu₂O unstable against CuO and Cu, though the real one is stable.", "r²SCAN+rVV10 puts Cu's and Ag's filled d levels too high, so such a compound's gap is typically 0.8 to 1.5 eV too narrow, and can close."], "caution": "Some of these results are doubtful; see the notes after them.", "values": {"host_band_gap_eV": 1.83, "stable_charges": [1, -1], "transition_levels": [{"charges": "+1/-1", "above_valence_band_eV": 1.44, "below_conduction_band_eV": 0.39}]}, "structure": {"cell": {"a": 6.019, "b": 3.559, "c": 6.624, "beta": 117.71}, "sites": [["Bi", "2e", 0.0864, 0.25, 0.2723], ["Cu", "2e", 0.4667, 0.25, 0.8393], ["O", "2e", 0.1248, 0.25, 0.6964], ["O", "2e", 0.7994, 0.25, 0.9205]], "relaxed_in": "r²SCAN+rVV10", "starting_structure": "a calculated one from the Materials Project"}, "ground_state": {"method": "r²SCAN+rVV10", "program": "our DFT code", "energy_above_hull_meV_per_atom": 63, "magnetic_order": "none"}, "notes_on_the_results": {"notes": ["VASP then ran HSE06 on three of the defect's structures and on the perfect cell, with the atoms held. Those are the states that were stable in r²SCAN or might become so, and the hybrid hasn't tested any other charge. The valence-band top is the perfect cell's highest level, moved by r²SCAN's step from its k-point to the true top, and the gap of 1.8 eV is HSE06's by our DFT code. These values leave out spin–orbit coupling, which narrows the ground state's gap by 0.07 eV.", "As the Fermi level rises through the gap, the defect's charge goes from +1 to −1. (+1/−1) lies 1.44 eV above the valence-band top and 0.39 eV below the conduction-band bottom. It takes more than one electron at once (negative U), and there the charge 0 lies 0.33 eV higher.", "Counting from the valence-band top, the study from r²SCAN+rVV10's energies, in the same gap, has (+1/−1) at 1.50 eV.", "At a charge of +1, it has 1 Cu at 2.17 Å, where O had 1 Cu at 1.82 Å and 1 Bi at 2.16 Å (of which 1 Bi is now 2.85 Å away), and lies 0.7 Å off the site, and one Cu atom has moved 1.2 Å away from the defect's site. At a charge of −1, it has 3 Cu at 2.68 to 2.83 Å, 3 Bi at 2.72 to 2.96 Å and 6 O at 3.07 to 3.25 Å, where O had 1 Cu at 1.82 Å, 3 Bi at 2.16 to 2.47 Å and 1 O at 2.96 Å (of which 1 Bi is now 4.65 Å away), and lies 2.7 Å off the site.", "At a charge of −1 the extra electrons spread widely from each of the search's usual starting structures that settled in PBEsol, whose conduction band lies too low. So four distorted starting structures were relaxed again at a k-point where that band lies 0.46 eV higher. The lowest structure that kept those electrons localised was relaxed in r²SCAN+rVV10 at the usual k-point, and kept them there too.", "At a charge of −1 it has moved so far that it is really an interstitial beside a vacancy. Only the nearest neighbours are listed, so longer bonds may be left out.", "The remaining notes are on the crystal's structure and ground state.", "Learned potentials relaxed some other structures of this formula and put them higher, and DFT didn't calculate them, so one may still be lower."], "on_the_method": {"known_error": "Twenty donors' levels were 0.13 eV from measured ones on average, but the eight deeper than 0.1 eV were 0.3 off and the worst 1.2."}}, "run_times": {"this_property": ["Our DFT code, r²SCAN single point, 2 runs (8 atoms): 7 s (80 k-points) and 12 s (288 k-points) on 4 vCPUs (AMD EPYC).", "Our DFT code, r²SCAN single point with band energies, 3 runs (8 atoms, 80 k-points): from 9 s (bands at 42 k-points) to 17 s (bands at 153 k-points) on 4 vCPUs (AMD EPYC), summing to 35 s.", "Our DFT code, HSE06 single point with band energies (8 atoms, 128 k-points, bands at 2 k-points): 60 s on 16 vCPUs (AMD EPYC).", "Our DFT code, r²SCAN single point with band energies (8 atoms, 150 k-points, bands at 4 k-points): 9 s on 4 vCPUs (AMD EPYC).", "Our DFT code, r²SCAN DFPT Γ-point phonons, permittivity and Born charges with their ground state (8 atoms, 180 k-points, further k-points of its own for the field's response): 44 s on 16 vCPUs (AMD EPYC).", "pydefect, finite-size charge corrections, 14 runs: 2 to 3 s each on 4 vCPUs, summing to 31 s.", "Its runs, timed or not, include those on the perfect crystal, and the semilocal search for the defect's structures."]}}